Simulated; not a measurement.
{"series": "Guests making the same hops into vacancies of amorphous Hf₄₁Si₁₁N₄₈, in which only the guest changes", "guest": "Ti", "host": "amorphous Hf₄₁Si₁₁N₄₈", "what": "One Ti atom on a site of Hf, hopping into a vacancy of that site's element beside it. A real glass needn't diffuse by vacancies, which can close up, above all when it's warm.", "method": "Plane-wave PAW DFT in our DFT code, in neutral cells at the host's own lattice, with a Gaussian smearing of 0.1 eV and no vibrational terms. r²SCAN relaxed the atoms to about 0.025 eV/Å, and ran climbing-image elastic bands to 0.06, at the one k-point (¼, ¼, ¼) and without the program's default test that a top has only one unstable direction. Its energies are single points with a search for lower electronic states, on a shifted 2×2×2 mesh, with a smooth cutoff centred on 510 eV, and are extrapolated to no smearing. PBEsol and RPBE have the same structures, scaled to the host's volume in that functional, with no relaxation or search of their own, so a very low barrier can come out negative. They start from r²SCAN's state, or for a foreign guest from V to Ni afresh, with a moment on it.", "search": "The learned potential PET-MAD-S 1.6 tried 24 random vacancies, each with up to three of its nearest like atoms. 21 stayed open at both ends of a hop with a barrier, and each took its easiest such hop. r²SCAN ran 12 of them for the host's own atom, and these are among those that it confirmed. So they aren't a fair sample of all its sites, and probably favour that atom over a guest. A guest starts from that atom's band. The potential also relaxed three bowed paths for it, and r²SCAN ran the lowest that went another way, if that was about as low. Other neighbours' hops, and the vacancy's way back round the guest, weren't tried.", "definitions": "The substitution energy is that of exchanging a host atom for the guest, with both elements as reservoirs. It and the binding count from any lower state to which the host relaxed once its atom was put back (host_settled_by_eV). A vacancy's formation energy is against its own element too. The binding is positive where the guest makes the vacancy cheaper to form. The barrier is the path's top over its start. The activation over the host's own atom is the guest's barrier, less that atom's on the same hop and less the binding. An element's reference is its crystal, relaxed in each functional: hexagonal close-packed Ti; hexagonal close-packed Hf. A rate is (kT/h) exp(−barrier/kT), with that prefactor assumed, for a guest that is already at the start. It ignores the hop back, and so is no rate of diffusion. Neighbours lie within 0.45 Å of the sum of the two covalent radii. Charges and volumes are Bader's, and are null where the program warned of unstable basins at or beside the guest, and for Be, whose charges proved erratic. Moments are Hirshfeld's, and in a host that is otherwise no magnet a small one on the cell alone may be an artefact. atoms_near lists those within 3.6 Å of the guest, by their x, y and z from it in Å. band is at the one k-point, and gives each image's distance of the guest from its start in Å, and its energy in eV. Of the other bands, an unfinished one was usually stopped as too high, so its top is no saddle, and one to no well ends under 0.05 eV below its top. band's_warnings are the program's own codes. estimated_change_at_a_relaxed_volume_eV comes from the pressures and the bulk modulus, and isn't included in any value.", "lab_check": "This sort of host hasn't been checked. In metallic glasses, changes between guests in the main method's mean activation over the host's own atom missed those in measured activation energies of diffusion by 105% of their size.", "known_errors": "Sites differ, and one guest's barriers in one host scatter by a median 60% of their mean. A missed path leaves a barrier too high. Twice as many bowed paths from another seed moved 48 barriers by a mean of 0.000 eV (0.0% of their mean size). Going from the one k-point to the mesh moved 1309 barriers of voids and vacancies by a mean of 0.05 eV (5% of their mean size), and a 3×3×3 mesh then moved 16 voids' barriers by a mean of 0.02 eV (1% of their mean size). VASP's r²SCAN, on the same structures, differed from 23 barriers by a mean of 0.005 eV (0.5% of their mean size). The test of a top's order left 13 voids' barriers unchanged, 12 of them in metallic glasses. Three more, in trial cells of nitrides, gave no comparison, as the repeat found a lower start. No larger cell was tried.", "the_host": {"cells": "3 periodic cells with no surface, chosen from four or five for a low energy and no strong Bragg peak, though so small a cell can be partly ordered or demixed. Learned potentials quenched them from the melt (NEP89, under 1 GPa, at about 600 K/ps; PET-MAD-S 1.6 at about 300 K/ps), with springs to keep hot anions from pairing. The learned PET-MAD-S 1.6 annealed each briefly and kept whichever of 430 or more local disturbances, swaps of unlike atoms among them, lowered it, and r²SCAN relaxed it to about zero stress. Such a glass can still settle further, and a deposited film can be more porous, less pure or crystalline.", "atoms_in_a_cell": {"Hf": 46, "N": 54, "Si": 12}, "in_r²SCAN_without_spin": {"density_g_cm3": 9.89, "one_cell's_rough_bulk_modulus_GPa": 170, "states_at_the_Fermi_level_per_eV_and_atom": 0.15, "mean_Bader_charges_e": {"Hf": 2.19, "N": -1.85, "Si": -0.09}}}, "over_the_hops": {"on_Hf_sites": {"substitution_energy_eV": {"count": 4, "mean": {"r²SCAN": 0.45, "PBEsol": 0.45, "RPBE": 0.38}, "r²SCAN's_range": [0.18, 0.54], "r²SCAN's_standard_error": 0.09, "methods'_agreement_beyond_0.05_eV": {"on_each_member's_sign": {"agree": 4, "disagree": 0}, "on_each_pair's_order": {"agree": 3, "disagree": 0, "too_close_to_tell": 3}}}, "binding_to_the_vacancy_eV": {"count": 4, "mean": {"r²SCAN": -0.3, "PBEsol": -0.26, "RPBE": -0.26}, "r²SCAN's_range": [-0.53, -0.04], "r²SCAN's_standard_error": 0.11, "methods'_agreement_beyond_0.05_eV": {"on_each_member's_sign": {"agree": 3, "disagree": 0, "too_close_to_tell": 1}, "on_each_pair's_order": {"agree": 6, "disagree": 0}}}, "barrier_eV": {"count": 4, "mean": {"r²SCAN": 1.18, "PBEsol": 1.15, "RPBE": 1.11}, "r²SCAN's_range": [0.5, 2.17], "r²SCAN's_standard_error": 0.36, "methods'_agreement_beyond_0.05_eV": {"on_each_member's_sign": {"agree": 4, "disagree": 0}, "on_each_pair's_order": {"agree": 6, "disagree": 0}}}, "activation_over_the_host's_own_atom_eV": {"count": 4, "mean": {"r²SCAN": -0.32, "PBEsol": -0.36, "RPBE": -0.29}, "r²SCAN's_range": [-0.64, 0.12], "r²SCAN's_standard_error": 0.18, "methods'_agreement_beyond_0.05_eV": {"on_each_member's_sign": {"agree": 3, "disagree": 0, "too_close_to_tell": 1}, "on_each_pair's_order": {"agree": 5, "disagree": 0, "too_close_to_tell": 1}}}}}, "hops": [{"hop": 1, "cell": 1, "between_sites_of": "Hf", "barrier_eV": {"r²SCAN": 0.5, "PBEsol": 0.53, "RPBE": 0.56}, "end_over_start_eV": {"r²SCAN": -0.06, "PBEsol": -0.28, "RPBE": 0.07}, "substitution_energy_eV": {"r²SCAN": 0.54, "PBEsol": 0.52, "RPBE": 0.47}, "binding_to_the_vacancy_eV": {"r²SCAN": -0.53, "PBEsol": -0.49, "RPBE": -0.45}, "activation_over_the_host's_own_atom_eV": {"r²SCAN": -0.17, "PBEsol": -0.17, "RPBE": -0.14}, "barrier_of_the_host's_own_atom_eV": {"r²SCAN": 1.19, "PBEsol": 1.19, "RPBE": 1.15}, "vacancy's_formation_energy_with_no_guest_eV": {"r²SCAN": 2.81, "PBEsol": 3.36, "RPBE": 2.31}, "log10_of_the_hop's_rate_per_s": {"100 °C": {"r²SCAN": 6.1, "PBEsol": 5.7, "RPBE": 5.4, "spread": 0.7}, "400 °C": {"r²SCAN": 9.4, "PBEsol": 9.2, "RPBE": 9.0, "spread": 0.4}}, "in_r²SCAN": {"with_no_vacancy": {"distance_from_the_site_Å": 0.1, "neighbours": {"Hf": {"count": 8, "shortest_Å": 2.95, "mean_Å": 3.31}, "N": {"count": 5, "shortest_Å": 2.09, "mean_Å": 2.3}, "Si": {"count": 2, "shortest_Å": 2.55, "mean_Å": 2.65}}, "charge_e": 1.68, "volume_Å³": 9.5, "moment_μB": 0.0}, "at_the_start": {"neighbours": {"Hf": {"count": 8, "shortest_Å": 3.36, "mean_Å": 3.56}, "N": {"count": 5, "shortest_Å": 2.05, "mean_Å": 2.29}, "Si": {"count": 3, "shortest_Å": 2.55, "mean_Å": 2.72}}, "charge_e": 1.83, "volume_Å³": 9.7, "moment_μB": 0.0, "atoms_near": "N 1.17 -1.49 -0.79; N -0.43 0.84 -1.94; N 0.74 2.13 -0.02; N 0.90 -0.78 2.07; Si -2.28 -1.13 -0.05; N -1.18 1.44 1.81; Si -0.64 2.38 -1.15; Si 0.59 -2.84 0.20; N 3.35 0.10 0.13; Hf -0.17 0.47 3.32; Hf 2.79 0.34 2.10; Hf -1.85 -0.44 -2.98; Hf 0.50 -2.38 -2.58; Hf -1.31 -2.56 2.09; Hf 0.19 3.09 1.76"}, "at_the_top": {"neighbours": {"Hf": {"count": 6, "shortest_Å": 3.2, "mean_Å": 3.42}, "N": {"count": 4, "shortest_Å": 1.89, "mean_Å": 2.01}, "Si": {"count": 1, "shortest_Å": 2.74, "mean_Å": 2.74}}, "charge_e": 1.93, "volume_Å³": 10.0, "moment_μB": 0.6, "cell's_moment_μB": 0.7, "moment's_size_in_each_method_μB": {"r²SCAN": 0.6, "PBEsol": 0.0, "RPBE": 0.3}, "atoms_near": "N 0.20 -1.86 -0.32; N -1.36 0.59 -1.33; N 1.99 -0.05 0.61; N -0.27 1.97 0.61; Si -1.70 2.10 -0.49; N -0.17 -1.01 2.68; Si -0.49 -3.06 0.77; Hf 1.65 0.13 2.74; Hf 2.36 -2.15 0.37; N 1.07 2.21 -2.18; Hf 1.09 3.21 -0.43; Hf -0.48 1.01 -3.26; Hf -0.60 -2.71 -2.07; N 2.09 -0.46 -2.83; Si -3.29 -1.29 0.54"}, "moving_most_across_the_top": "the guest", "at_the_end": {"neighbours": {"Hf": {"count": 7, "shortest_Å": 3.04, "mean_Å": 3.32}, "N": {"count": 6, "shortest_Å": 2.0, "mean_Å": 2.17}, "Si": {"count": 1, "shortest_Å": 2.98, "mean_Å": 2.98}}, "charge_e": 2.04, "volume_Å³": 8.4, "moment_μB": 0.0}, "jump_Å": 2.43, "neighbours_left_behind": 10, "other_atoms_that_moved_over_1_Å": [], "band": [[0.0, 0.0], [0.4, 0.25], [0.9, 0.29], [1.2, 0.53], [1.8, 0.1], [2.2, -0.1], [2.4, -0.06], [2.4, -0.04]], "band's_warnings": ["neb_end_point"], "moved_with_spin": false, "rise_in_the_cell's_pressure_from_start_to_top_GPa": 0.54, "estimated_change_at_a_relaxed_volume_eV": {"barrier": 0.01}}}, {"hop": 2, "cell": 1, "between_sites_of": "Hf", "barrier_eV": {"r²SCAN": 1.27, "PBEsol": 1.19, "RPBE": 1.28}, "end_over_start_eV": {"r²SCAN": -0.69, "PBEsol": -0.69, "RPBE": -0.64}, "substitution_energy_eV": {"r²SCAN": 0.18, "PBEsol": 0.24, "RPBE": 0.15}, "binding_to_the_vacancy_eV": {"r²SCAN": -0.2, "PBEsol": -0.2, "RPBE": -0.18}, "activation_over_the_host's_own_atom_eV": {"r²SCAN": 0.12, "PBEsol": 0.03, "RPBE": 0.1}, "barrier_of_the_host's_own_atom_eV": {"r²SCAN": 1.35, "PBEsol": 1.35, "RPBE": 1.36}, "vacancy's_formation_energy_with_no_guest_eV": {"r²SCAN": 2.23, "PBEsol": 2.63, "RPBE": 1.91}, "log10_of_the_hop's_rate_per_s": {"100 °C": {"r²SCAN": -4.2, "PBEsol": -3.2, "RPBE": -4.5, "spread": 1.3}, "400 °C": {"r²SCAN": 3.7, "PBEsol": 4.3, "RPBE": 3.5, "spread": 0.8}}, "in_r²SCAN": {"with_no_vacancy": {"distance_from_the_site_Å": 0.0, "neighbours": {"Hf": {"count": 9, "shortest_Å": 3.02, "mean_Å": 3.18}, "N": {"count": 4, "shortest_Å": 2.11, "mean_Å": 2.29}, "Si": {"count": 2, "shortest_Å": 2.58, "mean_Å": 2.6}}, "charge_e": 1.37, "volume_Å³": 11.4, "moment_μB": 0.0}, "at_the_start": {"neighbours": {"Hf": {"count": 8, "shortest_Å": 3.02, "mean_Å": 3.19}, "N": {"count": 4, "shortest_Å": 2.12, "mean_Å": 2.28}, "Si": {"count": 2, "shortest_Å": 2.6, "mean_Å": 2.67}}, "charge_e": 1.52, "volume_Å³": 10.9, "moment_μB": 0.3, "cell's_moment_μB": 0.2, "moment's_size_in_each_method_μB": {"r²SCAN": 0.3, "PBEsol": 0.0, "RPBE": 0.0}, "atoms_near": "N -1.40 0.85 -1.35; N 1.08 1.82 -0.79; N 2.18 -0.28 0.80; N -2.06 -1.17 0.43; Si 0.97 -1.62 -1.79; Si -1.03 1.72 1.86; Hf 2.01 1.86 1.28; Hf -0.13 0.42 -3.03; Hf -0.89 2.87 -0.71; Hf -2.40 -1.37 -1.56; Hf 2.75 0.51 -1.56; Hf -3.06 0.89 0.42; Hf 2.26 -2.34 0.37; Hf -1.96 -1.09 2.60"}, "at_the_top": {"neighbours": {"Hf": {"count": 8, "shortest_Å": 3.07, "mean_Å": 3.29}, "N": {"count": 4, "shortest_Å": 2.17, "mean_Å": 2.31}, "Si": {"count": 2, "shortest_Å": 2.71, "mean_Å": 2.71}}, "charge_e": 1.61, "volume_Å³": 10.8, "moment_μB": 0.0, "atoms_near": "N -1.96 -0.91 0.04; N -1.11 1.15 -1.48; N 0.17 -1.07 2.18; N 2.44 0.05 0.27; Si -0.80 2.08 1.54; Si 1.13 -1.16 -2.18; Hf -1.81 -0.81 2.34; Hf -2.84 1.20 0.06; N 1.36 2.43 -1.36; Hf -2.27 -1.02 -1.98; Hf 2.19 2.23 0.77; Hf 2.53 -2.09 -0.21; Hf -0.63 3.20 -1.06; Hf 0.12 0.93 -3.30"}, "moving_most_across_the_top": "N, 2.4 Å from the guest", "at_the_end": {"neighbours": {"Hf": {"count": 6, "shortest_Å": 2.97, "mean_Å": 3.12}, "N": {"count": 4, "shortest_Å": 2.03, "mean_Å": 2.11}, "Si": {"count": 1, "shortest_Å": 2.54, "mean_Å": 2.54}}, "charge_e": 1.68, "volume_Å³": 9.9, "moment_μB": 0.0}, "jump_Å": 3.31, "neighbours_left_behind": 11, "other_atoms_that_moved_over_1_Å": [], "band": [[0.0, 0.0], [0.1, 0.16], [0.4, 0.64], [0.6, 1.32], [0.9, 0.79], [1.3, 1.03], [1.5, 1.17], [2.3, 0.68], [2.8, -0.05], [3.1, -0.26], [3.3, -0.63]], "moved_with_spin": false, "rise_in_the_cell's_pressure_from_start_to_top_GPa": -0.71, "estimated_change_at_a_relaxed_volume_eV": {"barrier": -0.04}}}, {"hop": 3, "cell": 2, "between_sites_of": "Hf", "barrier_eV": {"r²SCAN": 2.17, "PBEsol": 2.11, "RPBE": 1.89}, "end_over_start_eV": {"r²SCAN": 0.0, "PBEsol": -0.1, "RPBE": 0.17}, "substitution_energy_eV": {"r²SCAN": 0.54, "PBEsol": 0.55, "RPBE": 0.45}, "binding_to_the_vacancy_eV": {"r²SCAN": -0.04, "PBEsol": 0.02, "RPBE": -0.04}, "activation_over_the_host's_own_atom_eV": {"r²SCAN": -0.64, "PBEsol": -0.64, "RPBE": -0.61}, "barrier_of_the_host's_own_atom_eV": {"r²SCAN": 2.84, "PBEsol": 2.73, "RPBE": 2.54}, "log10_of_the_hop's_rate_per_s": {"100 °C": {"r²SCAN": -16.4, "PBEsol": -15.6, "RPBE": -12.7, "spread": 3.7}, "400 °C": {"r²SCAN": -3.1, "PBEsol": -2.7, "RPBE": -1.0, "spread": 2.1}}, "in_r²SCAN": {"with_no_vacancy": {"distance_from_the_site_Å": 0.2, "neighbours": {"Hf": {"count": 9, "shortest_Å": 3.16, "mean_Å": 3.46}, "N": {"count": 3, "shortest_Å": 1.93, "mean_Å": 2.09}, "Si": {"count": 2, "shortest_Å": 2.66, "mean_Å": 2.67}}, "charge_e": 1.74, "volume_Å³": 10.3, "moment_μB": 0.0}, "at_the_start": {"neighbours": {"Hf": {"count": 7, "shortest_Å": 3.22, "mean_Å": 3.47}, "N": {"count": 3, "shortest_Å": 1.88, "mean_Å": 1.97}, "Si": {"count": 2, "shortest_Å": 2.63, "mean_Å": 2.74}}, "charge_e": 1.88, "volume_Å³": 9.6, "moment_μB": 0.0, "cell's_moment_μB": 0.3, "atoms_near": "N -1.85 0.16 0.30; N 0.51 -1.91 0.23; N 0.27 1.22 -1.62; Si 1.36 1.74 1.44; Si 0.24 0.02 2.83; N 2.29 -0.82 -1.75; Hf -2.27 0.50 2.23; Hf 1.28 2.85 -1.01; Hf 1.15 0.27 -3.18; Hf 2.59 -2.18 -0.17; Hf -3.04 -1.55 -0.04"}, "at_the_top": {"neighbours": {"Hf": {"count": 5, "shortest_Å": 2.9, "mean_Å": 3.39}, "N": {"count": 2, "shortest_Å": 1.86, "mean_Å": 1.88}, "Si": {"count": 2, "shortest_Å": 2.55, "mean_Å": 2.73}}, "charge_e": 1.77, "volume_Å³": 11.5, "moment_μB": 0.0, "atoms_near": "N -1.63 -0.83 0.30; N 0.75 0.32 -1.72; Si 1.95 0.77 1.45; Hf 1.96 1.85 -1.06; Si 0.73 -1.15 2.57; N 0.38 2.99 -0.38; Hf -1.85 -0.69 2.32; N 0.99 -3.40 0.37"}, "moving_most_across_the_top": "the guest", "at_the_end": {"neighbours": {"Hf": {"count": 7, "shortest_Å": 3.14, "mean_Å": 3.35}, "N": {"count": 5, "shortest_Å": 1.85, "mean_Å": 2.12}, "Si": {"count": 1, "shortest_Å": 3.15, "mean_Å": 3.15}}, "charge_e": 2.03, "volume_Å³": 8.8, "moment_μB": 0.0}, "jump_Å": 3.01, "neighbours_left_behind": 8, "other_atoms_that_moved_over_1_Å": [], "band": [[0.0, 0.0], [0.1, 0.22], [0.7, 1.36], [1.3, 2.08], [1.9, 1.65], [2.3, 1.09], [2.6, 0.59], [2.9, 0.05], [3.0, 0.0]], "moved_with_spin": false, "rise_in_the_cell's_pressure_from_start_to_top_GPa": 0.7, "estimated_change_at_a_relaxed_volume_eV": {"barrier": -0.04}}}, {"hop": 4, "cell": 3, "between_sites_of": "Hf", "barrier_eV": {"r²SCAN": 0.79, "PBEsol": 0.79, "RPBE": 0.69}, "end_over_start_eV": {"r²SCAN": 0.34, "PBEsol": 0.42, "RPBE": 0.26}, "substitution_energy_eV": {"r²SCAN": 0.54, "PBEsol": 0.5, "RPBE": 0.46}, "binding_to_the_vacancy_eV": {"r²SCAN": -0.44, "PBEsol": -0.39, "RPBE": -0.36}, "activation_over_the_host's_own_atom_eV": {"r²SCAN": -0.6, "PBEsol": -0.64, "RPBE": -0.51}, "barrier_of_the_host's_own_atom_eV": {"r²SCAN": 1.84, "PBEsol": 1.82, "RPBE": 1.55}, "vacancy's_formation_energy_with_no_guest_eV": {"r²SCAN": 2.15, "PBEsol": 2.54, "RPBE": 1.77}, "log10_of_the_hop's_rate_per_s": {"100 °C": {"r²SCAN": 2.2, "PBEsol": 2.3, "RPBE": 3.6, "spread": 1.4}, "400 °C": {"r²SCAN": 7.2, "PBEsol": 7.3, "RPBE": 8.0, "spread": 0.8}}, "in_r²SCAN": {"with_no_vacancy": {"distance_from_the_site_Å": 0.1, "neighbours": {"Hf": {"count": 10, "shortest_Å": 3.1, "mean_Å": 3.23}, "N": {"count": 6, "shortest_Å": 1.91, "mean_Å": 2.17}}, "charge_e": 1.96, "volume_Å³": 8.3, "moment_μB": 0.0}, "at_the_start": {"neighbours": {"Hf": {"count": 8, "shortest_Å": 2.97, "mean_Å": 3.33}, "N": {"count": 6, "shortest_Å": 1.89, "mean_Å": 2.19}}, "charge_e": 2.04, "volume_Å³": 8.3, "moment_μB": 0.0, "cell's_moment_μB": 0.1, "atoms_near": "N 0.38 0.78 -1.68; N 0.66 -1.75 -0.71; N 1.76 -0.14 1.15; N -2.04 0.41 -0.37; N -0.15 1.66 1.68; N -0.66 -1.52 2.13; Hf 2.01 -0.67 -2.08; Hf 0.56 0.03 2.93; Hf -2.06 2.08 1.06; Hf 2.11 -2.23 0.79; Hf -1.77 0.85 -2.58; N -1.93 -2.64 -0.43"}, "at_the_top": {"neighbours": {"Hf": {"count": 7, "shortest_Å": 2.98, "mean_Å": 3.31}, "N": {"count": 3, "shortest_Å": 1.89, "mean_Å": 1.93}, "Si": {"count": 1, "shortest_Å": 2.68, "mean_Å": 2.68}}, "charge_e": 1.86, "volume_Å³": 9.8, "moment_μB": 0.1, "cell's_moment_μB": 0.0, "atoms_near": "N -0.74 0.68 1.60; N 1.27 -1.03 0.96; N -0.19 -0.20 -1.97; Si 0.59 2.59 -0.32; N -2.81 -0.43 -0.55; Hf 0.01 -1.03 2.80; Hf -2.70 1.11 0.92; Hf 1.37 -1.64 -2.25; N 0.24 -2.95 -0.98; Hf 0.95 1.48 -2.63; Hf -2.34 -0.16 -2.64; N -1.21 -2.59 2.08; Hf 1.54 -3.19 0.54"}, "moving_most_across_the_top": "the guest", "at_the_end": {"neighbours": {"Hf": {"count": 7, "shortest_Å": 3.06, "mean_Å": 3.28}, "N": {"count": 4, "shortest_Å": 1.89, "mean_Å": 2.0}, "Si": {"count": 1, "shortest_Å": 2.79, "mean_Å": 2.79}}, "charge_e": 1.94, "volume_Å³": 8.8, "moment_μB": 0.0, "cell's_moment_μB": 0.1}, "jump_Å": 2.22, "neighbours_left_behind": 7, "other_atoms_that_moved_over_1_Å": [], "band": [[0.0, 0.0], [0.1, 0.2], [0.7, 0.72], [1.1, 0.86], [1.6, 0.72], [1.9, 0.71], [2.0, 0.55], [2.2, 0.36]], "moved_with_spin": false, "rise_in_the_cell's_pressure_from_start_to_top_GPa": 0.16, "estimated_change_at_a_relaxed_volume_eV": {"barrier": 0.01}}}], "run_times": ["r²SCAN relaxations and elastic bands in our DFT code, for a hop into a vacancy, 3 runs (111 atoms): 30 to 61 s each on one H200.", "searches for lower electronic states, and single points in r²SCAN, PBEsol and RPBE, in our DFT code, 4 runs (111 atoms): 88 to 155 s each on one H200.", "a search for paths on the learned potential PET-MAD-S 1.6, 4 runs (111 atoms): 719 to 855 s each on 4 vCPUs (AMD EPYC).", "r²SCAN relaxations and elastic bands in our DFT code, for a hop into a vacancy, 5 runs (111 atoms): 33 to 57 s each on one H100.", "searches for lower electronic states, and single points in r²SCAN, PBEsol and RPBE, in our DFT code, 11 runs (111 to 112 atoms): 42 to 226 s each on one H100.", "r²SCAN relaxations in our DFT code, of a guest on the host's site, 4 runs (112 atoms): 186 to 748 s each on 8 vCPUs (AMD EPYC, Intel Xeon).", "r²SCAN relaxation of an element's crystal in our DFT code, 2 runs (2 atoms): 12 to 15 s each on 8 vCPUs (AMD EPYC).", "PBEsol relaxation of an element's crystal in our DFT code, 2 runs (2 atoms): 8 to 10 s each on 8 vCPUs (AMD EPYC).", "RPBE relaxation of an element's crystal in our DFT code, 2 runs (2 atoms): 8 to 11 s each on 8 vCPUs (AMD EPYC)."]}